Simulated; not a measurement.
{"formula": "Ce3(BO3)2Cl3", "space_group": "P6_3/m", "property": "refractive index and optical absorption", "method": {"name": "r²SCAN+U by independent particles, moved to HSE06's gap, without excitons, local fields, phonons or spin–orbit coupling", "program": "dft", "known_error": "We have no test on magnets, and in our tests on 54 other crystals with direct gaps over 1.2 eV, it missed the refractive index measured below the gap by 3% on average."}, "notes": ["Spin–orbit coupling, which is left out, splits a partly filled f shell, and may change the gap and this spectrum markedly.", "The onsets share the error of HSE06's gap. We have no test on such magnets, and in our tests on 44 magnetic insulators of 3d metals HSE06 missed the measured gap by 0.7 eV on average.", "Coordinates of k are in the reciprocal axes of the conventional cell.", "The remaining notes are on the crystal's structure and ground state.", "In our tests on UO₂, CeO₂ and CeF₃, the gap in r²SCAN+U was about 1 to 3 eV too narrow (against the measured gaps in Chen and Kaltsoyannis, J. Phys. Chem. C 126, 11426, 2022; Lukens et al., Chemical Science, 2023; and Itoh et al., Journal of Luminescence, 2009).", "r²SCAN+U can choose the wrong magnetic order, or give one to a crystal that really has none."], "caution": "Some of these results are doubtful; see the notes after them.", "structure": {"cell": {"a": 9.243, "c": 5.812}, "sites": [["Ce", "6h", 0.0494, 0.3871, 0.25], ["B", "4f", "1/3", "2/3", 0.5142], ["O", "12i", 0.1707, 0.6314, 0.0007], ["Cl", "6h", 0.2411, 0.2045, 0.25]], "relaxed_in": "r²SCAN+U (U = 1 eV on Ce)", "starting_structure": "a measured one from the Crystallography Open Database"}, "values": {"refractive_index_at_long_wavelengths": 1.83, "electronic_permittivity": 3.35, "refractive_index_at_589_nm": 1.85, "refractive_index_at_589_nm_by_polarisation": {"across c": 1.86, "along c": 1.83}, "birefringence_at_long_wavelengths": 0.035, "birefringence_at_589_nm": 0.036, "abbe_number": 59, "onset_of_direct_absorption_at_1_per_μm_eV": 4.6, "onset_above_band_gap_eV": 0.05, "onset_of_direct_absorption_at_10_per_μm_eV": 6.82, "direct_absorption_at_589_nm_per_μm": 0, "efficiency_of_an_ideal_solar_cell_0.5_μm_thick_by_direct_absorption_percent": 0.0}, "ground_state": {"method": "r²SCAN+U", "program": "dft", "energy_above_hull_meV_per_atom": 8, "magnetic_order": "ferromagnetic", "kind_of_order_is_decided_in_this_method": false}, "notes_on_the_results": {"notes": ["Every transition is moved up by 2.63 eV, which makes the least direct gap 4.54 eV, as in HSE06. That is also its band gap.", "The transition across r²SCAN+U's least direct gap, at a point near k = (0.33, 0.13, 0), is forbidden or nearly so: its Kane energy 2|p|²/m is under 0.01 eV. No transition at that point up to 3.0 eV higher has a mean Kane energy of 1 eV.", "Up to 12 eV, the mean ε₂, smoothed, has peaks of 0.79 at 7.0 eV, 2.2 at 7.9 eV and 6.1 at 10.9 eV.", "The shift exceeds the gap that it corrects, so the strength of the absorption near the edge is uncertain. Where that absorption is strong, the index is uncertain too, even at long wavelengths. In a magnet one shift for all transitions is crude, and those within an ion's own shell, which colour many such crystals, are missing. r²SCAN+U misplaces the f levels of Ce, so the transitions from or to them are unreliable.", "The remaining notes are on the crystal's structure and ground state.", "The magnetic order is undecided, since the lowest states are too close to rank with confidence."]}, "run_times": {"this_property": ["HSE06 single point with band energies (28 atoms, 36 k-points, bands at 3 k-points, spin-polarised): 57 min on 16 vCPUs (AMD EPYC).", "r²SCAN+U single point with independent-particle optics, 2 runs (28 atoms, 112 k-points, spin-polarised): 2.9 min (1 k-point for the optics, 113 empty bands) and 28 min (162 empty bands) on 16 vCPUs (AMD EPYC).", "Together these used 23 vCPU-hours."]}}